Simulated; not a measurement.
{"material": "amorphous Al₅₈Si₄₂ oxynitride with 37% N", "family": "silicate glasses and oxynitrides", "design": {"base": "Al", "second": "Si", "second_percent": 42, "third": null, "third_percent": 0, "fourth": null, "fourth_percent": 0, "nitrogen": 37}, "nominal_atomic_percent": {"Al": 23.74, "N": 21.85, "O": 37.21, "Si": 17.19}, "method": "One cell of this glass, which learned potentials quenched from the melt and DFT then relaxed. One cell's values scatter about the glass's. Springs kept the hot anions from pairing. So fast a quench leaves more disorder than a real glass has, and the composition may really crystallise or unmix. VASP then calculated the cells in r²SCAN+rVV10 at one k-point, without spin. A cell counts as relaxed if no force is over 0.15 eV/Å. A learned potential proposes how the ions follow a strain or a field, and directions in which it slides are pinned. That can leave one cell's modulus a fifth too high. The moduli are Voigt's averages, an upper bound. Neighbours are counted within 1.32 times the cation's usual distance to its three nearest anions, and their means are over the cations. The mean bond length averages each kind of bond's median. The formation energy is from the elements' crystals and molecules, whose runs had their own cutoff and k-meshes, with no correction. The electrons' responses are plain r²SCAN's. The spectrum is of independent electrons on a finer mesh, with the empty bands raised by HSE06's shift. Tauc's line is fitted where α is 30,000 to 200,000 per cm, and no gap is given where it ends well below the cells' lowest transitions. The index is at 633 nm, from ε∞ in a finite field, with that spectrum's dispersion.", "check_against_measurements": {"summary": "Against measurements on dense films and bulk glasses of oxides and oxynitrides, this method's mean error, and its root-mean-square error in a change, were: density 1% low and 5% (45 cases); Young's modulus 18% low and 21% (29 cases); index 1% high and 3% (34 cases); dielectric constant κ 3% low and 37% (76 cases); Tauc gap 13% low and 23% (31 cases, and 1 with no value). Over amorphous materials of all sorts, they were 1% high and 2% for 50 bond lengths, and 1% high and 13% for 53 coordination numbers. No formation energy or thermal conductivity was compared.", "properties": {"density": {"bar": "met", "least_change_taken_as_resolved": "12%"}, "Young's modulus": {"bar": "missed, with an error in a change of 21% (23% among films), against a bar of 11% and 64% for predicting no change", "least_change_taken_as_resolved": "26%"}, "refractive index": {"bar": "missed, with an error in a change of 4.1% among films, against a bar of 3.5% and 19% for predicting no change", "least_change_taken_as_resolved": "7%"}, "dielectric constant κ": {"bar": "missed, with an error in a change of 37% (45% among films), against a bar of 15% and 90% for predicting no change", "least_change_taken_as_resolved": "45%"}, "Tauc gap": {"bar": "missed, with an error in a change of 23%, against a bar of 9% and 39% for predicting no change", "least_change_taken_as_resolved": "26%"}, "mean bond length": {"bar": "missed, with an error in a change of 2.7% among films, against a bar of 2% and 22% for predicting no change", "least_change_taken_as_resolved": "4%"}, "mean coordination number": {"bar": "missed, with an error in a change of 13% (15% among films), against a bar of 10% and 69% for predicting no change", "least_change_taken_as_resolved": "17%"}}}, "atoms_in_the_cell": {"Al": 24, "N": 22, "O": 37, "Si": 17}, "density_g_per_cm3": 2.991, "youngs_modulus_gpa": 163.957, "mean_coordination": 4.171, "mean_bond_length_angstrom": 1.777, "formation_energy_ev_per_atom": -2.329, "bulk_modulus_gpa": 113.654, "shear_modulus_gpa": 65.085, "failures": [], "structure_from_the_learned_potential": {"cubic_cell_side_angstrom": 10.414, "positions_angstrom": {"Al": [[4.443, 8.749, 8.704], [1.015, 0.708, 2.665], [0.445, 7.694, 3.626], [4.751, 9.833, 1.157], [1.11, 8.18, 8.609], [0.281, 0.707, 7.594], [2.121, 7.617, 0.577], [8.679, 4.204, 6.336], [6.717, 0.393, 9.889], [10.337, 2.981, 2.175], [7.705, 2.632, 0.677], [4.931, 0.738, 6.71], [7.396, 1.338, 5.072], [6.143, 6.085, 9.7], [8.44, 8.921, 4.876], [0.896, 4.735, 7.516], [7.411, 3.286, 3.336], [3.417, 4.455, 9.982], [3.915, 4.732, 7.284], [10.206, 2.193, 5.4], [8.47, 0.47, 2.393], [2.052, 5.478, 2.203], [3.362, 2.392, 1.575], [2.983, 8.497, 2.934]], "N": [[0.349, 3.994, 5.821], [2.022, 9.933, 3.601], [0.539, 8.181, 10.303], [2.341, 8.746, 6.021], [4.403, 0.927, 2.022], [10.241, 8.872, 4.876], [7.949, 10.286, 8.695], [9.272, 1.735, 7.069], [5.889, 6.329, 1.116], [5.013, 4.733, 8.858], [4.412, 0.359, 5.003], [5.244, 5.175, 3.642], [7.022, 7.297, 3.623], [2.438, 3.993, 8.244], [2.59, 4.835, 3.887], [4.302, 8.008, 4.174], [4.934, 9.17, 6.941], [7.796, 8.507, 6.603], [7.912, 10.409, 4.057], [6.961, 2.22, 9.195], [1.753, 7.249, 2.434], [7.484, 4.849, 9.639]], "O": [[3.81, 2.703, 3.557], [10.329, 9.361, 7.818], [2.415, 5.75, 0.391], [7.994, 4.847, 3.007], [10.049, 0.076, 1.862], [9.716, 4.503, 8.218], [8.5, 5.706, 5.449], [4.024, 4.219, 1.39], [1.018, 6.444, 4.987], [0.978, 0.771, 5.94], [8.597, 2.365, 2.357], [0.42, 4.596, 2.862], [9.459, 6.89, 3.193], [5.832, 6.732, 5.956], [1.568, 2.196, 1.699], [6.178, 2.105, 3.994], [3.916, 1.573, 7.806], [5.136, 9.989, 9.804], [2.852, 8.182, 9.08], [4.342, 3.806, 5.883], [8.72, 7.642, 8.982], [9.813, 5.848, 0.161], [9.41, 3.321, 0.315], [0.275, 1.986, 3.734], [1.431, 1.34, 8.682], [6.645, 1.217, 6.687], [3.308, 2.608, 10.157], [6.133, 9.006, 1.729], [8.265, 7.81, 1.073], [8.369, 2.889, 4.953], [3.276, 6.189, 6.539], [7.12, 3.919, 7.124], [6.422, 3.516, 1.675], [3.425, 8.717, 1.216], [7.36, 0.855, 1.002], [1.019, 6.689, 7.522], [5.856, 7.507, 8.575]], "Si": [[4.011, 4.15, 4.356], [1.209, 9.755, 5.095], [3.985, 9.147, 5.418], [5.486, 4.875, 1.932], [6.559, 3.837, 8.626], [8.295, 6.107, 3.91], [9.142, 4.644, 9.765], [6.851, 7.598, 1.869], [9.474, 7.446, 0.043], [2.724, 2.278, 8.641], [6.237, 7.955, 6.945], [1.031, 4.795, 4.466], [4.723, 1.315, 3.63], [5.504, 6.798, 4.333], [7.851, 1.375, 7.883], [1.99, 7.065, 6.201], [8.677, 8.933, 8.003]]}}, "structure_relaxed_by_dft": {"cubic_cell_side_angstrom": 10.399, "positions_angstrom": {"Al": [[4.431, 8.745, 8.693], [1.029, 0.704, 2.65], [0.441, 7.669, 3.618], [4.739, 9.82, 1.151], [1.107, 8.172, 8.593], [0.279, 0.702, 7.597], [2.115, 7.604, 0.571], [8.673, 4.193, 6.322], [6.712, 0.387, 9.873], [10.322, 2.968, 2.163], [7.694, 2.617, 0.675], [4.934, 0.742, 6.703], [7.383, 1.333, 5.059], [6.14, 6.087, 9.688], [8.414, 8.892, 4.85], [0.895, 4.726, 7.509], [7.407, 3.272, 3.328], [3.418, 4.449, 9.968], [3.91, 4.715, 7.27], [10.198, 2.18, 5.391], [8.462, 0.461, 2.381], [2.048, 5.461, 2.194], [3.364, 2.4, 1.578], [2.975, 8.485, 2.923]], "N": [[0.346, 3.984, 5.817], [2.035, 9.922, 3.605], [0.539, 8.18, 10.287], [2.331, 8.731, 6.023], [4.396, 0.929, 2.016], [10.218, 8.869, 4.841], [7.944, 10.271, 8.68], [9.267, 1.74, 7.062], [5.89, 6.324, 1.121], [5.007, 4.731, 8.842], [4.415, 0.368, 4.997], [5.227, 5.18, 3.64], [7.016, 7.299, 3.632], [2.43, 3.973, 8.234], [2.574, 4.827, 3.884], [4.287, 8.001, 4.169], [4.926, 9.163, 6.929], [7.783, 8.488, 6.586], [7.878, 10.384, 4.037], [6.957, 2.222, 9.188], [1.75, 7.234, 2.427], [7.474, 4.851, 9.621]], "O": [[3.806, 2.71, 3.539], [10.307, 9.339, 7.795], [2.41, 5.738, 0.38], [7.95, 4.843, 3.002], [10.044, 0.085, 1.841], [9.704, 4.497, 8.215], [8.5, 5.698, 5.441], [4.023, 4.217, 1.387], [1.007, 6.442, 4.977], [0.981, 0.77, 5.941], [8.586, 2.357, 2.353], [0.41, 4.579, 2.855], [9.444, 6.867, 3.172], [5.806, 6.719, 5.957], [1.57, 2.2, 1.689], [6.169, 2.117, 3.989], [3.925, 1.573, 7.804], [5.129, 9.977, 9.79], [2.846, 8.164, 9.06], [4.335, 3.782, 5.875], [8.697, 7.622, 8.973], [9.792, 5.844, 0.184], [9.398, 3.311, 0.314], [0.271, 1.967, 3.723], [1.441, 1.312, 8.691], [6.645, 1.215, 6.675], [3.318, 2.603, 10.147], [6.112, 8.993, 1.739], [8.252, 7.821, 1.075], [8.361, 2.881, 4.943], [3.255, 6.162, 6.526], [7.119, 3.906, 7.11], [6.413, 3.503, 1.665], [3.419, 8.702, 1.204], [7.359, 0.843, 0.997], [1.005, 6.672, 7.52], [5.847, 7.505, 8.568]], "Si": [[3.998, 4.15, 4.351], [1.204, 9.741, 5.089], [3.968, 9.145, 5.406], [5.487, 4.871, 1.935], [6.55, 3.839, 8.611], [8.279, 6.096, 3.904], [9.127, 4.645, 9.76], [6.843, 7.593, 1.875], [9.465, 7.445, 0.049], [2.723, 2.269, 8.637], [6.221, 7.947, 6.938], [1.017, 4.786, 4.459], [4.717, 1.319, 3.62], [5.489, 6.794, 4.332], [7.845, 1.381, 7.875], [1.976, 7.055, 6.196], [8.658, 8.911, 7.988]]}}, "run_times": ["melt and quench on the learned potential PET-MAD-S 1.6 (with VASP's single points, to correct its pressure), 6 runs (98 to 100 atoms): 4,850 to 7,965 s each on 4 vCPUs (AMD EPYC, Intel Xeon).", "r²SCAN+rVV10 relaxation in VASP, 6 runs (98 to 100 atoms): 240 to 401 s each on 16 vCPUs (AMD EPYC, Intel Xeon).", "r²SCAN response to a field in VASP, 4 runs (98 to 100 atoms): 386 to 1,027 s each on 16 vCPUs (AMD EPYC, Intel Xeon).", "r²SCAN+rVV10 force constants in VASP, 4 runs (98 to 100 atoms): 380 to 631 s each on 16 vCPUs (AMD EPYC).", "r²SCAN+rVV10 elastic constants in VASP, 6 runs (98 to 100 atoms): 502 to 1,014 s each on 16 vCPUs (AMD EPYC, Intel Xeon).", "HSE06 levels in VASP, 4 runs (98 to 100 atoms): 81 to 133 s each on 16 vCPUs (AMD EPYC, Intel Xeon).", "r²SCAN optical spectrum in VASP, 4 runs (98 to 100 atoms): 279 to 553 s each on 16 vCPUs (AMD EPYC)."]}